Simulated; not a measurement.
{"formula": "LaScZnGa", "space_group": "F-43m", "property": "Bader charges", "method": {"name": "r²SCAN, with Bader's analysis of the density", "program": "our DFT code", "known_error": "In our tests on over 100 crystals, our DFT code's and VASP's mean charges of an element differed by 0.01 e in the median, and by about 0.3 e at most, in perchlorates, where our DFT code's match a calculation with all the electrons."}, "notes": ["A Bader charge is not an oxidation state: in a salt it's usually smaller, and in an alloy it also counts how the atoms share the space.", "Our own script averages the atoms' charges, and gives any maximum of the density on a bond between two like atoms of a non-metal or metalloid to those atoms.", "Electrons between the atoms, as in an electride, count as an atom's unless the density has a maximum there."], "structure": {"cell": {"a": 7.145}, "sites": [["La", "4a", 0, 0, 0], ["Sc", "4b", 0.5, 0.5, 0.5], ["Zn", "4c", 0.25, 0.25, 0.25], ["Ga", "4d", 0.75, 0.75, 0.75]], "relaxed_in": "r²SCAN", "starting_structure": "a calculated one from the Alexandria database"}, "values": {"mean_charges_e": {"La": 1.14, "Sc": 1.4, "Zn": -1.03, "Ga": -1.51}, "mean_basin_volumes_Å3": {"La": 23.3, "Sc": 14.0, "Zn": 24.8, "Ga": 29.0}}, "ground_state": {"method": "r²SCAN", "program": "our DFT code", "energy_above_hull_meV_per_atom": 89, "magnetic_order": "none"}, "run_times": {"this_property": ["Our DFT code, r²SCAN single point with Bader charges (4 atoms, 13×13×13 k-mesh): 13 s on 4 vCPUs (AMD EPYC)."]}}